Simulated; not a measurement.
{"formula": "Th2Zn", "space_group": "I4/mcm", "property": "optical response and colour of a metal", "method": {"name": "r²SCAN", "program": "dft", "known_error": "In our tests on 21 metals, its reflectance near 633 nm missed the measured one by 4 percentage points in the median, but by 19 to 28 in copper, TiN and AuAl₂, and in an earlier test by 38 in VN."}, "notes": ["The spectrum is that of independent particles, without local fields or spin–orbit coupling. The free electrons' damping isn't calculated, but taken as 0.1 eV. The transitions between bands are smeared by 0.1 eV, and their lifetimes, which would smooth peaks and dips, are left out.", "A reflectance is a flat surface's at normal incidence, and the colour is that of its mirror reflection in daylight. They and ε are means over polarisations. The film is free-standing and has that mean ε, and the sunlight is AM1.5G. The sphere is far smaller than the wavelength, and a value for a range is a mean over photon energy.", "The lowest plasmon is taken as the first energy at which ε₁ rises through zero with an ε₂ under 2, or under 5 if that zero is sharp. The strongest peak of energy loss can lie far higher. Over 8 eV ε₁ often grazes zero, so the plasmon can be many eV wide, and another zero could have counted. Its energy hasn't been tested against measurement."], "values": {"unscreened_plasma_energy_of_free_electrons_eV": 4.31, "least_unscreened_plasma_energy_over_polarisations_eV": 3.88, "polarisation_of_plasmon_and_onset": "along c", "lowest_plasmon_eV": 13.62, "interband_onset_eV": null, "reflectance_percent": {"450 nm": 76, "550 nm": 76, "633 nm": 77, "650 nm": 77}, "permittivity_at_633_nm": {"ε1": -25, "ε2": 30}, "interband_ε2": {"0.5 eV": 110, "0.75 eV": 91, "1 eV": 78, "1.25 eV": 63, "1.5 eV": 51, "2 eV": 29, "3 eV": 9.8, "5 eV": 5.5}, "plasmonic_quality_−ε1/ε2_at_633_nm": 0.83, "colour_CIELAB": {"L*": 90, "a*": 0, "b*": 0, "C*": 0}, "sunlight_absorbed_by_an_opaque_piece_percent": 24, "daylight_through_a_10_nm_film_percent": 14, "width_of_hyperbolic_range_eV": 0.0, "absorption_of_a_small_sphere_in_water_um2_per_um3": {"400 to 700 nm": 9.1, "700 to 1350 nm": 2.3}, "mean_interband_ε2_from_800_to_2500_nm": 77}, "structure": {"cell": {"a": 7.647, "c": 5.518}, "sites": [["Th", "8h", 0.1581, 0.6581, 0], ["Zn", "4a", 0, 0, 0.25]], "relaxed_in": "r²SCAN", "starting_structure": "a measured one from the Crystallography Open Database"}, "ground_state": {"method": "r²SCAN", "program": "dft", "energy_above_hull_meV_per_atom": 0, "magnetic_order": "none"}, "notes_on_the_results": {"notes": ["The free electrons' plasma energy is 4.31 eV (3.9 across c and 5.1 along c). The plasmon is given for light polarised along c, where the crystal conducts best. With the transitions between bands, the lowest plasmon lies at 13.62 eV, where that polarisation's ε₁ rises through zero and ε₂, with the free electrons' part, is 0.46.", "Up to 8 eV, the mean ε₂ of the transitions between bands has a local peak of 4.5 at 6.9 eV. For light polarised along c, the ε₂ of the transitions between bands is already over 1 at 0.3 eV, the lowest energy that is looked at, so no onset is given. A clear window, in which it stays under 1 just above the plasmon, is looked for only where the plasmon lies under 5 eV.", "At 633 nm, depending on the polarisation, it reflects 75% across c and 80% along c, a contrast of 4 points by the unrounded values.", "The absorption of a small sphere of it in water has no strong, clear peak between 0.5 and 5 eV, but rises to 88 μm² per μm³ by 5 eV. The sphere's plasmon needs ε₁ near −3.5 and a small ε₂."]}, "run_times": {"this_property": ["r²SCAN single point with independent-particle optics (6 atoms, 360 k-points, 93 empty bands): 14 min on 4 vCPUs (AMD EPYC)."]}}